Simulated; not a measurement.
{"formula": "Sr5Mg19Si12", "space_group": "P-62m", "property": "orbital make-up of the electronic states", "method": {"name": "r²SCAN, with Löwdin's projections of the states", "program": "our DFT code", "known_error": "In our tests on 61 crystals, our DFT code and VASP agreed within 0.05 eV on a centre and 1 point on a share nine times in ten, but another choice of orbitals often changes a share by 10 to 60% of itself, and typically moves a centre by 0.1 eV, or by 0.3 for an early metal's d and 0.7 for a metal's p."}, "notes": ["Our DFT code projects the states on free atoms' orbitals, made orthogonal by Löwdin's method, and our own script averages over energy, so counts and shares are approximate.", "A shell's centre is the mean energy of the middle 80% of its filled states, over all its element's atoms, and its marks are the means around their 10% and 90% points. Its count includes its share of the bonds, so a formally empty shell has one too.", "Energies are from the Fermi level, and states are counted down to −17 eV. A shell may have gaps between its marks, so its centre is a mean and needn't be a level. Weight in a distant band can pull a mark far out, and the centre too.", "Densities of states are of both spins, and are converged to about 5%, except beside narrow peaks and in dips. Those at the Fermi level are averaged over about 0.1 eV, so beside a steep edge they take in its tail.", "The rest of the states lies in shells that aren't named, such as most elements' outer s, or in no orbital, as between the atoms. Most metals' empty p shells aren't projected on, so their neighbours' counts and shares take in part of that weight.", "The empty d shell of Sr is projected on for the shares, and not for the counts.", "The d shell of Sr is wide enough to take in part of the neighbours' states, so its weight at the Fermi level can be too high."], "caution": "The crystal's structure or ground state is in some doubt; see the notes after the results.", "values": {"filled_shells": {"Si 3p": {"electrons_per_atom": 4.5, "centre_eV": -2.16, "lower_mark_eV": -4.1, "upper_mark_eV": -0.7}}, "states_at_the_fermi_level_per_eV_per_atom": 0.056, "mean_states_per_eV_per_atom_in_ranges_from_the_fermi_level": {"−1.5 to 0 eV": 0.39, "−0.3 to 0 eV": 0.16, "0 to 0.3 eV": 0.064, "0 to 1.5 eV": 0.25}, "shares_at_the_fermi_level_percent": {"Si 3p": 63, "Sr 4d": 13, "the rest": 24}, "states_at_the_fermi_level_per_eV_per_atom_of_its_element": {"Sr 4d": 0.054, "Si 3p": 0.11}}, "structure": {"cell": {"a": 14.508, "c": 4.379}, "sites": [["Sr", "2c", "1/3", "2/3", 0], ["Sr", "3g", 0.1858, 0, 0.5], ["Mg", "1a", 0, 0, 0], ["Mg", "3f", 0.5546, 0, 0], ["Mg", "3g", 0.7177, 0, 0.5], ["Mg", "6j", 0.1753, 0.8002, 0], ["Mg", "6k", 0.1243, 0.4817, 0.5], ["Si", "3f", 0.365, 0, 0], ["Si", "3f", 0.8246, 0, 0], ["Si", "6k", 0.1678, 0.6858, 0.5]], "relaxed_in": "r²SCAN", "starting_structure": "a calculated one from the Open Quantum Materials Database"}, "ground_state": {"method": "r²SCAN", "program": "our DFT code", "energy_above_hull_meV_per_atom": 0, "magnetic_order": "none"}, "notes_on_the_results": {"notes": ["Within 1.5 eV of the Fermi level the density of states, per eV and atom and averaged over about 0.1 eV, is highest (0.65) at the lower end of that range. Within 1.5 eV of the Fermi level it is lowest (0.046) at +0.05 eV.", "The remaining notes are on the crystal's structure and ground state.", "The ground state's bands, in r²SCAN, touch or overlap only slightly, and that functional can close a real gap."]}, "run_times": {"this_property": ["Our DFT code, r²SCAN single point with density of states, 2 runs (36 atoms, 72 k-points, 540-point k-mesh for the density of states): 97 s to 1.8 min each on 16 vCPUs (AMD EPYC).", "Of these, the runs added for the analysis of the shells (methods run: r²SCAN) used 29 vCPU-minutes.", "Of these, the runs added for the analysis of the Fermi level (methods run: r²SCAN) used 26 vCPU-minutes.", "A calculation may also rest on runs that weren't added for it."]}}